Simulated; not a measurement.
{"formula": "YZn12", "space_group": "I4/mmm", "property": "vacancy", "of": {"defect": "Y vacancy", "charge": 0}, "method": {"name": "r²SCAN supercell, relaxed in a fixed cell", "program": "dft", "known_error": "In 25 pure metals the vacancy's energy was 0.3 eV from the measured one on average and up to 1.1 eV off; no alloy or metallic compound was checked, and of magnetic compounds only two oxides, whose O vacancies were 0.3 and 0.9 eV too high."}, "notes": ["It is in a supercell of 52 atoms that repeats every 10.1 Å.", "Its cell was run without spin, so no moment was looked for.", "In the compound the chemical potential of Y is at most its element's, and wherever it is lower, the vacancy costs less by as much."], "caution": "Some of these results are doubtful; see the notes after them.", "values": {"formation_energy_with_its_atom_put_in_its_element_eV": 3.83, "the_same_with_no_atom_moved_eV": 3.93, "element_as": "hcp Y (space group P6_3/mmc, ferromagnetic in r²SCAN, unlike the real metal; the moments lower that metal by about 40 meV per Y atom)", "change_of_net_moment_muB": null}, "structure": {"cell": {"a": 8.755, "c": 5.123}, "sites": [["Y", "2a", 0, 0, 0], ["Zn", "8f", 0.25, 0.25, 0.25], ["Zn", "8i", 0.3548, 0, 0], ["Zn", "8j", 0.2817, 0.5, 0]], "relaxed_in": "r²SCAN", "starting_structure": "a measured one from the Crystallography Open Database"}, "ground_state": {"method": "r²SCAN", "program": "dft", "energy_above_hull_meV_per_atom": 0, "magnetic_order": "none"}, "notes_on_the_results": {"notes": ["The energy with no atom moved is rough, since it adds the gain by relaxing as found on the relaxation's coarser k-points.", "Relaxing moves the nearest atoms: 20 Zn by up to 0.12 Å inwards.", "The final run's finer k-points lowered the vacancy's energy by 0.11 eV, which is included. A learned potential (PET-OMat) gave DFT its first guess, and found no other low minimum by pushing the atoms around this vacancy."]}, "run_times": {"this_property": ["The learned potential PET-OMat, relaxations of a supercell with a vacancy (51 atoms, 1 defect position): 25 s on 16 vCPUs (Intel Xeon).", "r²SCAN relaxation in a fixed cell, 2 runs (3×3×3 k-mesh, 4 steps): 15 s (51 atoms) and 15 s (52 atoms) on 16 vCPUs (AMD EPYC).", "r²SCAN single point, 2 runs: 11 s (13 atoms, 768 k-points) and 37 s (51 atoms, 192 k-points) on 16 vCPUs (AMD EPYC).", "r²SCAN single point, 2 runs: 8 s (13 atoms, 108 k-points) and 22 s (51 atoms, 3×3×3 k-mesh) on 4 vCPUs (AMD EPYC).", "Together these used 29 vCPU-minutes.", "Its runs, timed or not, include those on the perfect crystal, but not any shared ones behind its element's energy."]}}